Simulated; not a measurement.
{"formula": "C14H14Cl2HgN2O", "space_group": "P-1", "property": "relaxed structure and formation energy", "method": {"name": "r²SCAN+rVV10", "program": "dft", "known_error": "On molecular and organic crystals with hydrogen in our tests, none with a Hubbard U, it put 14 formation energies 0.1 eV per atom below their measured enthalpies, and made volumes 5% too small, on average. Its competing phases and elements may have used any of our builds. Put on one zero, their energies agreed within 0.13 meV per atom in nine of ten, but about one magnetic run in fifty ended in another state."}, "notes": ["The values with spin–orbit coupling rest on a further run, with no atom moved. All the others leave it out.", "The hull is built from a list of measured and predicted phases of these elements, in the same method. Most of those were relaxed by a learned potential and then loosely by DFT, which in a few left the potential's cell as it was.", "The formation energy leaves out zero-point energy, which matters with so much hydrogen.", "The cohesive energy is relative to free atoms, and not to free molecules.", "An organic compound can lie far above the hull and still keep, since its bonds change only over high barriers.", "The groups are judged by their atoms' distances, and leave out bonds to metals.", "A label such as N1 counts that element's sites, in the structure's order.", "Our list of phases has no other structure of this formula, so none was compared.", "In a crystal of molecules, the gap in r²SCAN+rVV10 was typically 35 to 45% narrower than by G₀W₀ in our tests."], "structure": {"cell": {"a": 7.738, "b": 9.221, "c": 10.396, "alpha": 95.19, "beta": 95.43, "gamma": 95.19}, "sites": [["N", "2i", 0.2284, 0.3839, 0.1842], ["N", "2i", 0.2494, 0.5381, 0.9735], ["H", "2i", 0.0398, 0.222, 0.4803], ["H", "2i", 0.0723, 0.4007, 0.564], ["H", "2i", 0.156, 0.9681, 0.8134], ["H", "2i", 0.1504, 0.7991, 0.9843], ["H", "2i", 0.2494, 0.8652, 0.4765], ["H", "2i", 0.1703, 0.0013, 0.5836], ["H", "2i", 0.2541, 0.2965, 0.5492], ["H", "2i", 0.2413, 0.1068, 0.372], ["H", "2i", 0.3533, 0.3576, 0.8835], ["H", "2i", 0.349, -0.0102, 0.1771], ["H", "2i", 0.3772, 0.1321, 0.9816], ["H", "2i", 0.3608, 0.6459, 0.5631], ["H", "2i", 0.3596, 0.4775, 0.7327], ["H", "2i", 0.3949, 0.9881, 0.5845], ["Hg", "2i", 0.1781, 0.6179, 0.1898], ["C", "2i", 0.1294, 0.321, 0.502], ["C", "2i", 0.1988, 0.7663, 0.8924], ["C", "2i", 0.2019, 0.861, 0.7962], ["C", "2i", 0.2124, 0.3107, 0.2875], ["C", "2i", 0.2556, 0.6273, 0.8717], ["C", "2i", 0.2544, 0.1661, 0.2879], ["C", "2i", 0.2608, 0.8199, 0.6766], ["C", "2i", 0.2676, 0.9233, 0.5738], ["C", "2i", 0.2862, 0.3217, 0.0767], ["C", "2i", 0.2995, 0.4089, 0.9674], ["C", "2i", 0.3142, 0.1012, 0.1774], ["C", "2i", 0.3308, 0.1789, 0.0698], ["C", "2i", 0.3144, 0.5845, 0.7516], ["C", "2i", 0.3159, 0.6799, 0.6562], ["O", "2i", 0.1545, 0.3894, 0.3852], ["Cl", "2i", 0.0218, 0.2058, 0.7722], ["Cl", "2i", 0.4704, 0.7557, 0.2834]], "relaxed_in": "r²SCAN+rVV10", "before_relaxation": {"source": "a measured one from the Crystallography Open Database", "space_group": "P-1", "cell": {"a": 7.972, "b": 9.355, "c": 10.602, "alpha": 94.08, "beta": 93.39, "gamma": 93.84}, "sites": [["N", "2i", 0.236, 0.397, 0.182], ["N", "2i", 0.253, 0.5546, 0.9747], ["H", "2i", 0.0581, 0.2584, 0.4832], ["H", "2i", 0.1101, 0.4045, 0.5619], ["H", "2i", 0.1572, 0.9587, 0.8033], ["H", "2i", 0.1581, 0.8076, 0.9682], ["H", "2i", 0.1945, 0.8805, 0.4958], ["H", "2i", 0.2163, 0.0149, 0.5941], ["H", "2i", 0.2464, 0.2958, 0.5322], ["H", "2i", 0.2481, 0.1253, 0.3499], ["H", "2i", 0.324, 0.3843, 0.8882], ["H", "2i", 0.3276, 0.0182, 0.1621], ["H", "2i", 0.349, 0.149, 0.9879], ["H", "2i", 0.3585, 0.6603, 0.5776], ["H", "2i", 0.3599, 0.5095, 0.7431], ["H", "2i", 0.3753, 0.9433, 0.546], ["Hg", "2i", 0.2075, 0.6364, 0.1899], ["C", "2i", 0.1452, 0.3344, 0.5001], ["C", "2i", 0.197, 0.7776, 0.8903], ["C", "2i", 0.1979, 0.8682, 0.7908], ["C", "2i", 0.2228, 0.3254, 0.2857], ["C", "2i", 0.2561, 0.6409, 0.87], ["C", "2i", 0.2573, 0.178, 0.2792], ["C", "2i", 0.257, 0.8282, 0.6749], ["C", "2i", 0.2611, 0.9255, 0.568], ["C", "2i", 0.283, 0.3338, 0.0731], ["C", "2i", 0.2909, 0.4235, 0.9651], ["C", "2i", 0.3044, 0.1145, 0.1673], ["C", "2i", 0.3173, 0.1918, 0.0639], ["C", "2i", 0.3179, 0.5995, 0.7547], ["C", "2i", 0.3185, 0.6901, 0.6551], ["O", "2i", 0.1767, 0.4017, 0.3846], ["Cl", "2i", 0.0174, 0.2176, 0.7719], ["Cl", "2i", 0.4767, 0.7599, 0.2717]]}}, "values": {"formation_energy_eV_per_atom": -0.145, "energy_above_hull_meV_per_atom": 236, "cohesive_energy_eV_per_atom": 4.75, "band_gap_eV": 2.15, "gap_is_direct": false, "least_direct_gap_eV": 2.2, "density_g_per_cm3": 2.26, "volume_Å3_per_atom": 10.76, "magnetic_order": "none", "formation_energy_with_spin_orbit_eV_per_atom": -0.146, "band_gap_with_spin_orbit_eV": 2.14, "least_direct_gap_with_spin_orbit_eV": 2.2, "covalent_groups_of_non_metals_per_formula_unit": {"C14H14N2O": 1}, "dimensions_of_bonding": 0, "is_polar": false, "nearest_neighbours_Å": {"H–C": 1.08, "N–C": 1.28, "C–O": 1.33, "C–C": 1.38, "N–Hg": 2.22, "Hg–Cl": 2.38, "H–Cl": 2.52}, "neighbours": {"N1 and N2": "2 C at 1.28 to 1.40 Å (121 to 123° apart) and 1 Hg at 2.22 to 2.43 Å", "H1, H2, H3, H4, H5, H6, H7, H8, H9, H10, H11, H12, H13 and H14": "1 C at 1.08 to 1.10 Å", "Hg": "2 N at 2.22 and 2.43 Å and 2 Cl at 2.38 and 2.55 Å [HgN₂Cl₂, with angles of 72 to 147°]", "C1": "3 H at 1.09 Å and 1 O at 1.44 Å", "C2, C3, C6, C11, C12, C13 and C14": "1 H at 1.08 to 1.09 Å and 2 C at 1.38 to 1.40 Å (C–C–C 118 to 121°)", "C4": "1 N at 1.33 Å, 1 O at 1.33 Å and 1 C at 1.40 Å", "C5 and C9": "2 C at 1.39 to 1.46 Å and 1 N at 1.34 to 1.40 Å", "C7": "3 C (2 at 1.40 and 1 at 1.50 Å)", "C8": "3 H (2 at 1.09 and 1 at 1.10 Å) and 1 C at 1.50 Å", "C10": "1 H at 1.09 Å, 1 N at 1.28 Å and 1 C at 1.46 Å (N–C–C 120°)", "O": "2 C at 1.33 and 1.44 Å (118° apart)", "Cl1": "1 Hg at 2.38 Å", "Cl2": "1 H at 2.52 Å (bonded to another atom) and 1 Hg at 2.55 Å"}, "lowest_mixture_of_other_formulas": [{"formula": "C", "share_of_atoms": 0.382}, {"formula": "NH4Cl", "space_group": "P-43m", "share_of_atoms": 0.353, "formation_energy_eV_per_atom": -0.706, "structure_is_from": "the Materials Project"}, {"formula": "CH4", "space_group": "I-43m", "share_of_atoms": 0.147, "formation_energy_eV_per_atom": -0.258, "structure_is_from": "the Materials Project"}, {"formula": "H2O", "space_group": "R-3", "share_of_atoms": 0.088, "formation_energy_eV_per_atom": -1.067, "structure_is_from": "the Materials Project"}, {"formula": "Hg", "share_of_atoms": 0.029}], "energy_above_that_mixture_meV_per_atom": 236}, "measured": ["Measured at an unlisted temperature: a = 7.972 Å, b = 9.355 Å, c = 10.602 Å, α = 94.08°, β = 93.39° and γ = 93.84° (Dong et al., Dalton transactions, 2015; COD 7033484). The relaxed volume is 6.8% smaller. In the measured cell, the relaxed fractional coordinates put every atom but H within 0.29 Å of its measured place, and every H within 0.58 Å. A measured place of H is often rough, above all where it was found with X-rays, which hardly see H and put it too near the atom that it is bonded to. One Hg atom's 2 nearest Cl in the measured crystal lie at a mean of 2.41 Å, and in the relaxed one the same atoms lie at a mean of 2.46 Å. Either the calculation or the measurement may be at fault, since published coordinates are often much less sure than the cell.", "Measured: volume 11.55 Å³/atom (293 K, diffraction)."], "notes_on_the_results": {"notes": ["DFT reaches this structure both by itself and after a learned potential has taken the relaxation's first steps. No distortion of lower symmetry was looked for, except any that an order of spins or orbitals brings, so the crystal may be unstable against one.", "Its volume ends 7% smaller than in the measured structure from which it began. The calculation leaves out thermal and zero-point expansion.", "The strongest bonds, judged by their lengths, form separate HgC₁₄ON₂H₁₄Cl₂ groups, and the shortest contact between those is H–H at 2.41 Å. Between atoms other than H it is C–Cl at 3.16 Å.", "The formation energy is relative to N₂ molecules, H₂ molecules, solid Hg, graphite, O₂ molecules and Cl₂ molecules.", "No moments survive from a start with parallel spins.", "The band gap is indirect, from the zone-boundary point k = (0, 0.5, −0.5) to the zone-boundary point k = (0.5, 0, 0). The least direct gap lies at a point near k = (0.03, 0.21, 0.25). Here k is in the reciprocal axes of the conventional cell."]}, "run_times": {"relaxation_and_ground_state": ["The learned potential PET-MAD, first guess at the structure, which DFT may not use (68 atoms): 39 s on 4 vCPUs (Intel Xeon).", "r²SCAN+rVV10 single point, 3 runs (68 atoms): from 12 s (12 k-points) to 18 s (18 k-points, spin-polarised) on 16 vCPUs (AMD EPYC), summing to 47 s.", "r²SCAN+rVV10 relaxation, 4 runs (68 atoms): from 16 s (18 k-points, 2 steps) to 74 s (18 k-points, 17 steps) on 16 vCPUs (AMD EPYC), summing to 2.7 min.", "r²SCAN+rVV10 single point with band energies, 2 runs (68 atoms, 18 k-points): 24 s (bands at 66 k-points) and 31 s (bands at 53 k-points) on 16 vCPUs (AMD EPYC).", "r²SCAN+rVV10+SOC single point with band energies (68 atoms, 12 k-points, bands at 14 k-points): 48 s on 16 vCPUs (Intel Xeon).", "Together these used 86 vCPU-minutes."]}}